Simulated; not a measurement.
{"formula": "C6H5IO", "space_group": "P2_12_12_1", "property": "orbital make-up of the electronic states", "method": {"name": "r²SCAN+rVV10, with Löwdin's projections of the states", "program": "our DFT code", "known_error": "In our tests on 61 crystals, our DFT code and VASP agreed within 0.05 eV on a centre and 1 point on a share nine times in ten, but another choice of orbitals often changes a share by 10 to 60% of itself, and typically moves a centre by 0.1 eV, or by 0.3 for an early metal's d and 0.7 for a metal's p."}, "notes": ["Our DFT code projects the states on free atoms' orbitals, made orthogonal by Löwdin's method, and our own script averages over energy, so counts and shares are approximate.", "A shell's centre is the mean energy of the middle 80% of its filled states, over all its element's atoms, and its marks are the means around their 10% and 90% points. Its count includes its share of the bonds, so a formally empty shell has one too.", "What a shell has below the lowest energy that is counted, as in the 2s bands of N, O and F, is left out, so its count can be short.", "Energies are from the valence-band top, and states are counted down to −12 eV. A shell may have gaps between its marks, so its centre is a mean and needn't be a level. Weight in a distant band can pull a mark far out, and the centre too.", "The shares of the highest filled and the lowest empty state are means over any states that are degenerate with them. Those within 0.3 eV can differ, since a flatter band nearby can outweigh that state.", "The rest of the states lies in shells that aren't named, such as most elements' outer s, or in no orbital, as between the atoms.", "These states are calculated without spin–orbit coupling, which would split I 5p.", "The remaining notes are on the crystal's structure and ground state.", "In a crystal of molecules, the gap in r²SCAN+rVV10 was typically 35 to 45% narrower than by G₀W₀ in our tests."], "structure": {"cell": {"a": 4.567, "b": 9.433, "c": 14.515}, "sites": [["C", "4a", 0.015, 0.3122, 0.1563], ["C", "4a", 0.0855, 0.5587, 0.0537], ["C", "4a", 0.0974, 0.0608, 0.3693], ["C", "4a", 0.1276, 0.9364, 0.319], ["C", "4a", 0.2007, 0.3144, 0.0804], ["C", "4a", 0.238, 0.4369, 0.0289], ["H", "4a", 0.013, 0.7161, 0.3039], ["H", "4a", 0.0483, 0.24, 0.4944], ["H", "4a", 0.1188, 0.5605, 0.4693], ["H", "4a", 0.2099, 0.1574, 0.3497], ["H", "4a", 0.1819, 0.781, 0.5612], ["O", "4a", 0.1236, 0.6769, 0.0001], ["I", "4a", 0.1263, 0.0645, 0.6966]], "relaxed_in": "r²SCAN+rVV10", "starting_structure": "a measured one from the Crystallography Open Database"}, "values": {"filled_shells": {"C 2p": {"electrons_per_atom": 2.8, "centre_eV": -4.69, "lower_mark_eV": -9.2, "upper_mark_eV": -0.8}, "H 1s": {"electrons_per_atom": 0.6, "centre_eV": -6.11, "lower_mark_eV": -10.0, "upper_mark_eV": -3.4}, "O 2p": {"electrons_per_atom": 4.7, "centre_eV": -5.4, "lower_mark_eV": -9.8, "upper_mark_eV": -1.8}, "I 5p": {"electrons_per_atom": 4.9, "centre_eV": -1.55, "lower_mark_eV": -4.3, "upper_mark_eV": -0.4}}, "shares_within_0.3_eV_of_the_valence_band_top_percent": {"C 2p": 59, "I 5p": 30, "O 2p": 10, "the rest": 1}, "shares_within_0.3_eV_of_the_conduction_band_bottom_percent": {"C 2p": 65, "I 5p": 15, "H 1s": 3, "the rest": 17}, "shares_of_the_highest_filled_state_percent": {"C 2p": 57, "I 5p": 37, "O 2p": 6, "the rest": 1}, "shares_of_the_lowest_empty_state_percent": {"C 2p": 81, "I 5p": 6, "H 1s": 1, "the rest": 12}}, "ground_state": {"method": "r²SCAN+rVV10", "program": "our DFT code", "energy_above_hull_meV_per_atom": 210, "magnetic_order": "none"}, "notes_on_the_results": {"notes": ["The remaining notes are on the crystal's structure and ground state.", "Its volume ends 5% smaller than in the measured structure from which it began. The calculation leaves out thermal and zero-point expansion."]}, "run_times": {"this_property": ["Our DFT code, r²SCAN+rVV10 single point with density of states (52 atoms, 54 k-points, 288-point k-mesh for the density of states): 3.9 min on 16 vCPUs (Intel Xeon)."]}}